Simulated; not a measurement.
{"formula": "InAsS3", "space_group": "Cmc2_1", "property": "self-trapping of a carrier as a small polaron", "of": {"carrier": "hole"}, "method": {"name": "r²SCAN+rVV10 supercell at one k-point, searched from several distortions in PBEsol, with the carrier's self-interaction avoided by taking its energy from an orbital of the distorted, neutral cell and its forces from a run with a twentieth of it", "program": "VASP 6.6.1, with our DFT code for the permittivities", "known_error": "In 34 cases in oxides and halides, of which only three were free holes, it agreed with measurement on whether a carrier traps itself."}, "notes": ["A starting distortion around a single atom was calculated for S and As, and for no other element.", "Only a few of the crystal's bonds and sites were distorted, so a trap elsewhere isn't ruled out.", "The remaining notes are on the crystal's structure and ground state.", "The gap in r²SCAN+rVV10 is typically 20 to 30% too narrow, by our tests."], "structure": {"cell": {"a": 3.692, "b": 18.704, "c": 6.313}, "sites": [["In", "4a", 0, 0.164, 0], ["As", "4a", 0, 0.3546, 0.001], ["S", "4a", 0, 0.0803, 0.3419], ["S", "4a", 0, 0.2505, 0.6501], ["S", "4a", 0, 0.4137, 0.3225]], "relaxed_in": "r²SCAN+rVV10", "starting_structure": "a calculated one from the Alexandria database"}, "values": {"trapping_energy_eV": 0.0}, "ground_state": {"method": "r²SCAN+rVV10", "program": "our DFT code", "energy_above_hull_meV_per_atom": 40, "magnetic_order": "none"}, "notes_on_the_results": {"notes": ["The supercell has 50 atoms, and its images lie 9.7 Å apart. In that cell, at one mean-value k-point, away from Γ, VASP relaxed six starting distortions with PBEsol, in which none bound the hole, and then the likeliest of them with r²SCAN+rVV10. In r²SCAN+rVV10, at that k-point, the undistorted cell's highest filled orbital is 70% on S and 25% on As, counting only what lies within spheres about the atoms.", "No self-trapped hole was found. From the likeliest starting structure it spread too far to count as localised in both functionals, even when the forces that it exerts on the atoms were artificially increased. So the trapping energy is given as 0. A large polaron, wider than the cell, isn't ruled out."]}, "run_times": {"this_property": ["Our DFT code, r²SCAN single point, 2 runs (10 atoms): 10 s (40 k-points) and 15 s (200 k-points) on 4 vCPUs (AMD EPYC).", "Our DFT code, r²SCAN single point with band energies, 3 runs (10 atoms, 40 k-points): from 10 s (bands at 8 k-points) to 21 s (bands at 63 k-points) on 4 vCPUs (AMD EPYC), summing to 45 s.", "Our DFT code, r²SCAN DFPT Γ-point phonons, permittivity and Born charges with their ground state (10 atoms, 60 k-points, 240-point k-mesh for the density and further k-points of its own for the field's response): 67 s on 16 vCPUs (Intel Xeon)."]}}